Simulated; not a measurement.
{"formula": "Li3FeV(PO4)2F2", "space_group": "P-1", "property": "refractive index and optical absorption", "method": {"name": "r²SCAN+U by independent particles, moved to HSE06's gap, without excitons, local fields, phonons or spin–orbit coupling", "program": "dft", "known_error": "We have no test on magnets, and in our tests on 54 other crystals with direct gaps over 1.2 eV, it missed the refractive index measured below the gap by 3% on average."}, "notes": ["In a magnet one shift for all transitions is crude, and those within an ion's own shell, which colour many such crystals, are missing.", "HSE06 can hold up moments and open a false gap in a compound that is really a metal, as many with one d electron or a mixed valence are.", "The onsets share the error of HSE06's gap. In our tests on 44 magnetic insulators of 3d metals, HSE06 missed the measured gap, mostly an edge of absorption, by 0.7 eV on average, and was usually too wide.", "The remaining notes are on the crystal's structure and ground state.", "In our tests on oxides, the gap in r²SCAN with a U missed measured ones by 0.5 eV on average, and was about as often too wide as too narrow.", "r²SCAN+U can choose the wrong magnetic order, or give one to a crystal that really has none."], "caution": "Some of these results are doubtful; see the notes after them.", "structure": {"cell": {"a": 5.155, "b": 5.331, "c": 7.291, "alpha": 107.17, "beta": 107.48, "gamma": 97.31}, "sites": [["Li", "1a", 0, 0, 0], ["Li", "2i", 0.2492, 0.4097, 0.3498], ["Fe", "1d", 0.5, 0, 0], ["V", "1f", 0.5, 0, 0.5], ["P", "2i", 0.1633, 0.3633, 0.7415], ["O", "2i", 0.1372, 0.7576, 0.4234], ["O", "2i", 0.1663, 0.6622, 0.8382], ["O", "2i", 0.2237, 0.2215, 0.8963], ["O", "2i", 0.3721, 0.3359, 0.6228], ["F", "2i", 0.3456, 0.0842, 0.2431]], "relaxed_in": "r²SCAN+U (U = 2.5 eV on Fe and 1 eV on V)", "starting_structure": "a calculated one from the Materials Project"}, "values": {"refractive_index_at_long_wavelengths": 1.69, "electronic_permittivity": 2.86, "refractive_index_at_589_nm": 1.72, "refractive_index_at_589_nm_by_polarisation": {"at 13° from c": 1.65, "at 37° from b": 1.72, "at 39° from a": 1.79}, "birefringence_at_long_wavelengths": 0.114, "birefringence_at_589_nm": 0.144, "abbe_number": null, "onset_of_direct_absorption_at_1_per_μm_eV": 3.15, "onset_above_band_gap_eV": 1.18, "onset_of_direct_absorption_at_10_per_μm_eV": 5.87, "direct_absorption_at_589_nm_per_μm": 0.074, "efficiency_of_an_ideal_solar_cell_0.5_μm_thick_by_direct_absorption_percent": 2.8}, "ground_state": {"method": "r²SCAN+U", "program": "dft", "energy_above_hull_meV_per_atom": 29, "magnetic_order": "antiferromagnetic"}, "notes_on_the_results": {"notes": ["Every transition is moved up by 0.96 eV, which makes the least direct gap 2.01 eV, as in HSE06. The band gap in HSE06 is 1.97 eV, and without phonons nothing is absorbed between the two.", "The transition across r²SCAN+U's least direct gap is forbidden or nearly so: its Kane energy 2|p|²/m is under 0.01 eV. No transition at that point up to 3.0 eV higher has a mean Kane energy of 1 eV.", "Direct absorption that is under 1 per μm, but can still matter in a thick piece, begins at the least direct gap of 2.01 eV.", "Some polarisation reaches 1 per μm at 3.13 eV, but from 3.56 to 3.75 eV none does, and only at 4.51 eV do they all. The first polarisation lies at 46° from a and the last at 8° from b, 58° apart. In between, the strongest absorption falls back to 0.00 per μm, at 3.66 eV.", "Up to 9 eV, the mean ε₂, smoothed by 0.1 eV, has 7 peaks, of which the lowest in energy and the most prominent are 0.37 at 3.4 eV, 0.61 at 4.6 eV, 0.90 at 6.3 eV and 1.3 at 6.8 eV.", "Light of 589 nm lies above the direct gap, so the index there is the real part of a complex one, which we haven't tested and which can change fast with the wavelength. The mean index rises by 0.0255 from 656 to 486 nm, for an Abbe number of 28.2, which doesn't count, since the crystal absorbs at or near those wavelengths.", "Sunlight (AM1.5G) offers 15.2 mA/cm² above the band gap of 1.97 eV, of which a film 500 nm thick on a mirror, with no reflection at its front, absorbs 1.9. With only the radiative loss of a perfect absorber with that gap, a film's efficiency would be 2.8%.", "A weaker band lies below the main absorption, and the onset at 1 per μm may be either's.", "The remaining notes are on the crystal's structure and ground state.", "The crystal's relaxation began in space group P1 with 17 atoms in the primitive cell, and ended within 0.03 Å of the higher symmetry of space group P-1."]}, "run_times": {"this_property": ["HSE06 single point with band energies (34 atoms, 24 k-points, bands at 5 k-points, spin-polarised): 3.8 min on 16 vCPUs (Intel Xeon).", "r²SCAN+U single point with independent-particle optics (34 atoms, 135 k-points, 215 bands, k·p interpolation between the k-points, spin-polarised): 7.4 min on 16 vCPUs (Intel Xeon).", "r²SCAN+U single point with independent-particle optics (34 atoms, 135 k-points, 1 k-point for the optics, 62 empty bands, spin-polarised): 5.2 min on 16 vCPUs (Intel Xeon).", "Together these used 4.4 vCPU-hours."]}}